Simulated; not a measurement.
{"formula": "LiYCdBr6", "space_group": "P-31c", "property": "relaxed structure and formation energy", "method": {"name": "r²SCAN+rVV10", "program": "dft"}, "notes": ["A learned potential took the relaxation's first steps, and DFT finished it. No distortion of lower symmetry was looked for, except any that an order of spins or orbitals brings, so the crystal may be unstable against one.", "The hull is built from a list of measured and predicted phases of these elements, in the same method. Most of those were relaxed by a learned potential and then loosely by DFT, which in a few left the potential's cell as it was.", "In our tests the cohesive energies of 22 transition metals missed by 0.4 eV per atom on average, and a compound carries its elements' errors in proportion.", "Our list of phases has no other structure of this formula, so none was compared.", "The gap of a halide in r²SCAN+rVV10 is typically 25 to 35% too narrow, by our tests."], "structure": {"cell": {"a": 6.891, "c": 12.517}, "sites": [["Li", "2b", 0, 0, 0], ["Y", "2c", "1/3", "2/3", 0.25], ["Cd", "2d", "2/3", "1/3", 0.25], ["Br", "12i", -0.0019, 0.3358, 0.1229]], "relaxed_in": "r²SCAN+rVV10", "before_relaxation": {"source": "a calculated one from the Alexandria database", "space_group": "P-31c", "cell": {"a": 7.032, "c": 12.81}, "sites": [["Li", "2b", 0, 0, 0], ["Y", "2c", "1/3", "2/3", 0.25], ["Cd", "2d", "2/3", "1/3", 0.25], ["Br", "12i", 0.0004, 0.3399, 0.1251]]}}, "values": {"formation_energy_eV_per_atom": -1.656, "energy_above_hull_meV_per_atom": 26, "cohesive_energy_eV_per_atom": 3.45, "band_gap_eV": 3.85, "gap_is_direct": true, "least_direct_gap_eV": 3.85, "density_g_per_cm3": 4.44, "volume_Å3_per_atom": 28.6, "magnetic_order": "none", "dimensions_of_bonding": 3, "is_polar": false, "nearest_neighbours_Å": {"Cd–Br": 2.78, "Li–Br": 2.78, "Y–Br": 2.79}, "neighbours": {"Li": "6 Br at 2.78 Å [LiBr₆ octahedron]", "Y": "6 Br at 2.79 Å [YBr₆ octahedron]", "Cd": "6 Br at 2.78 Å [CdBr₆ octahedron]", "Br": "1 Cd at 2.78 Å, 1 Li at 2.78 Å and 1 Y at 2.79 Å"}, "shortest_distances_of_other_pairs_Å": {"Y–Cd": 3.98}, "lowest_mixture_of_other_formulas": [{"formula": "YBr3", "space_group": "C2/m", "share_of_atoms": 0.444, "formation_energy_eV_per_atom": -2.13, "structure_is_from": "the Materials Project"}, {"formula": "CdBr2", "space_group": "P6_3mc", "share_of_atoms": 0.333, "formation_energy_eV_per_atom": -1.048, "structure_is_from": "the Materials Project"}, {"formula": "LiBr", "space_group": "Fm-3m", "share_of_atoms": 0.222, "formation_energy_eV_per_atom": -1.736, "structure_is_from": "the Materials Project"}], "energy_above_that_mixture_meV_per_atom": 26}, "notes_on_the_results": {"notes": ["Through its 6 Br, Li shares corners with 6 Y and 6 Cd. Through its 6 Br, Y shares edges with 3 Cd, and corners with 6 Li. Through its 6 Br, Cd shares edges with 3 Y, and corners with 6 Li.", "The formation energy is relative to bcc Li, hcp Y (ferromagnetic in r²SCAN+rVV10, unlike the real metal; the moments lower that metal by about 40 meV per Y atom), hcp Cd and solid Br₂.", "No moments survive from a start with parallel spins.", "The band gap is direct, at Γ."], "on_the_method": {"known_error": "On compounds with a large volume per atom in our tests, it missed measured formation enthalpies by 0.06 eV per atom and volumes by 1.7% on average. Its competing phases and elements may have used any of our builds. Put on one zero, their energies agreed within 0.13 meV per atom in nine of ten, but about one magnetic run in fifty ended in another state."}}, "run_times": {"relaxation_and_ground_state": ["The learned potential PET-MAD, first guess at the structure, which DFT may not use (18 atoms): 12 s on 4 vCPUs (AMD EPYC).", "r²SCAN+rVV10 single point, 2 runs (18 atoms): 18 s (32 k-points, spin-polarised) and 19 s (75 k-points) on 4 vCPUs (Intel Xeon).", "r²SCAN+rVV10 relaxation (18 atoms, 32 k-points, 5 steps): 11 s on 16 vCPUs (Intel Xeon).", "r²SCAN+rVV10 single point with band energies (18 atoms, 32 k-points, bands at 24 k-points): 8 s on 16 vCPUs (Intel Xeon).", "r²SCAN+rVV10 single point with band energies (18 atoms, 32 k-points, bands at 3 k-points): 11 s on 4 vCPUs (Intel Xeon).", "Together these used 9.1 vCPU-minutes."]}}